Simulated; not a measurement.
{"formula": "Tl2Co(SeO4)2·6H2O", "space_group": "P2_1/c", "property": "refractive index and optical absorption", "method": {"name": "r²SCAN+U by independent particles, moved to HSE06's gap, without excitons, local fields, phonons or spin–orbit coupling", "program": "dft", "known_error": "We have no test on magnets, and in our tests on 54 other crystals with direct gaps over 1.2 eV, it missed the refractive index measured below the gap by 3% on average."}, "notes": ["In a magnet one shift for all transitions is crude, and those within an ion's own shell, which colour many such crystals, are missing. If p, d or f levels of Tl form a band edge, spin–orbit coupling mixes them, which can brighten a weak or forbidden transition, though not one that parity forbids, and can shrink the spread between polarisations.", "Spin–orbit coupling, which is left out, narrows the band gap by an estimated 0.13 eV, and may move the onsets by as much.", "The onsets share the error of HSE06's gap. In our tests on 44 magnetic insulators of 3d metals, HSE06 missed the measured gap, mostly an edge of absorption, by 0.7 eV on average, and was usually too wide.", "Coordinates of k are in the reciprocal axes of the conventional cell.", "The remaining notes are on the crystal's structure and ground state.", "In our tests on oxides, the gap in r²SCAN with a U missed measured ones by 0.5 eV on average, and was about as often too wide as too narrow.", "With spin–orbit coupling a gap in r²SCAN+U is usually too narrow, so it needn't be nearer the real one than the gap without.", "r²SCAN+U can choose the wrong magnetic order, or give one to a crystal that really has none."], "caution": "The crystal's structure or ground state is in some doubt; see the notes after the results.", "values": {"refractive_index_at_long_wavelengths": 1.7, "electronic_permittivity": 2.88, "refractive_index_at_589_nm": 1.72, "birefringence_at_long_wavelengths": 0.009, "birefringence_at_589_nm": 0.009, "abbe_number": 38, "onset_of_direct_absorption_at_1_per_μm_eV": 5.26, "onset_above_band_gap_eV": 0.53, "onset_of_direct_absorption_at_10_per_μm_eV": 5.79, "direct_absorption_at_589_nm_per_μm": 0, "efficiency_of_an_ideal_solar_cell_0.5_μm_thick_by_direct_absorption_percent": 0.0}, "measured": ["Measured: refractive index 1.659 (at 589 nm, greatest principal value).", "Measured: size of the birefringence 0.0148 (monoclinic Tutton's salt, single crystal, at 589 nm)."], "structure": {"cell": {"a": 6.321, "b": 12.502, "c": 9.335, "beta": 104.84}, "sites": [["Tl", "4e", 0.3435, 0.1588, 0.6381], ["Co", "2a", 0, 0, 0], ["H", "4e", -0.0026, 0.1872, 0.8569], ["H", "4e", 0.0708, 0.5969, 0.7639], ["H", "4e", 0.0962, 0.1217, 0.249], ["H", "4e", 0.3169, 0.0831, 0.2158], ["H", "4e", 0.3308, 0.6407, 0.5249], ["H", "4e", 0.3342, 0.5589, 0.398], ["Se", "4e", 0.2689, 0.6328, 0.0888], ["O", "4e", 0.0347, 0.6764, 0.1158], ["O", "4e", 0.026, 0.1125, 0.8348], ["O", "4e", 0.1667, 0.1064, 0.1693], ["O", "4e", 0.2279, 0.5635, 0.9349], ["O", "4e", 0.2933, 0.5669, 0.4921], ["O", "4e", 0.3946, 0.5549, 0.2278], ["O", "4e", 0.4303, 0.7358, 0.083]], "relaxed_in": "r²SCAN+U (U = 2.3 eV on Co)", "starting_structure": "a calculated one from the Materials Project"}, "ground_state": {"method": "r²SCAN+U", "program": "dft", "energy_above_hull_meV_per_atom": 0, "magnetic_order": "ferromagnetic", "kind_of_order_is_decided_in_this_method": false}, "notes_on_the_results": {"notes": ["Every transition is moved up by 0.86 eV, which makes the least direct gap 4.73 eV, as in HSE06. That is also its band gap.", "The transition across r²SCAN+U's least direct gap, at the zone-boundary point k = (0.5, 0, 0), is forbidden or nearly so: its Kane energy 2|p|²/m is under 0.01 eV. The first transition at that point whose mean Kane energy is 1 eV or more lies 0.89 eV higher.", "Direct absorption that is under 1 per μm, but can still matter in a thick piece, begins at the least direct gap of 4.73 eV.", "Some polarisation reaches 1 per μm at 5.24 eV, and at 5.40 eV all of them do, a spread of 0.16 eV. The first polarisation lies at 17° from a and the last at 45° from c, 77° apart.", "Up to 12 eV, the mean ε₂, smoothed by 0.1 eV, has peaks of 2.0 at 6.1 eV, 4.4 at 7.5 eV, 2.7 at 9.8 eV and 2.9 at 11.0 eV.", "The remaining notes are on the crystal's structure and ground state.", "The magnetic order is undecided, since the lowest states are too close to rank with confidence.", "The ground state's band edges weren't searched for again with spin–orbit coupling, so its gap with that may be too wide."]}, "run_times": {"this_property": ["HSE06 single point with band energies (62 atoms, 12 k-points, bands at 6 k-points, spin-polarised): 2.2 min on 32 vCPUs (AMD EPYC).", "r²SCAN+U single point with independent-particle optics (62 atoms, 63 k-points, 347 bands, k·p interpolation between the k-points, spin-polarised): 4.1 min on 16 vCPUs (AMD EPYC).", "r²SCAN+U single point with independent-particle optics (62 atoms, 63 k-points, 1 k-point for the optics, 108 empty bands, spin-polarised): 3.8 min on 16 vCPUs (AMD EPYC).", "Together these used 3.3 vCPU-hours."]}}